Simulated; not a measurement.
{"formula": "BaAg2Sn", "space_group": "R-3m", "property": "optical response and colour of a metal", "method": {"name": "r²SCAN", "program": "dft", "known_error": "In our tests on 21 metals, its reflectance near 633 nm missed the measured one by 4 percentage points in the median, but by 19 to 28 in copper, TiN and AuAl₂, and in an earlier test by 38 in VN."}, "notes": ["The spectrum is that of independent particles, without local fields or spin–orbit coupling. The free electrons' damping isn't calculated, but taken as 0.1 eV. The transitions between bands are smeared by 0.1 eV, and their lifetimes, which would smooth peaks and dips, are left out.", "A reflectance is a flat surface's at normal incidence, and the colour is that of its mirror reflection in daylight. They and ε are means over polarisations. The film is free-standing and has that mean ε, and the sunlight is AM1.5G. The sphere is far smaller than the wavelength, and a value for a range is a mean over photon energy.", "r²SCAN puts the filled d bands of Ag too high, so any transitions from them begin too low, in a true metal by some tenths of an eV.", "The lowest plasmon is taken as the first energy at which ε₁ rises through zero with an ε₂ under 2, or under 5 if that zero is sharp. The strongest peak of energy loss can lie far higher. Over 8 eV ε₁ often grazes zero, so the plasmon can be many eV wide, and another zero could have counted. Its energy hasn't been tested against measurement."], "values": {"unscreened_plasma_energy_of_free_electrons_eV": 4.12, "least_unscreened_plasma_energy_over_polarisations_eV": 2.28, "polarisation_of_plasmon_and_onset": "across c", "lowest_plasmon_eV": 9.36, "interband_onset_eV": null, "reflectance_percent": {"450 nm": 43, "550 nm": 52, "633 nm": 62, "650 nm": 62}, "permittivity_at_633_nm": {"ε1": -7.8, "ε2": 14}, "interband_ε2": {"0.5 eV": 15, "0.75 eV": 35, "1 eV": 21, "1.25 eV": 18, "1.5 eV": 17, "2 eV": 12, "3 eV": 6.9, "5 eV": 4.2}, "plasmonic_quality_−ε1/ε2_at_633_nm": 0.56, "colour_CIELAB": {"L*": 78, "a*": 7, "b*": 10, "C*": 13}, "sunlight_absorbed_by_an_opaque_piece_percent": 45, "daylight_through_a_10_nm_film_percent": 42, "width_of_hyperbolic_range_eV": 0.0, "absorption_of_a_small_sphere_in_water_um2_per_um3": {"400 to 700 nm": 26, "700 to 1350 nm": 5.3}, "mean_interband_ε2_from_800_to_2500_nm": 23}, "structure": {"cell": {"a": 4.847, "c": 16.863}, "sites": [["Ba", "3a", 0, 0, 0], ["Ag", "6c", 0, 0, 0.199], ["Sn", "3b", 0, 0, 0.5]], "relaxed_in": "r²SCAN", "starting_structure": "a calculated one from the Alexandria database"}, "ground_state": {"method": "r²SCAN", "program": "dft", "energy_above_hull_meV_per_atom": 78, "magnetic_order": "none"}, "notes_on_the_results": {"notes": ["The free electrons' plasma energy is 4.12 eV (4.8 across c and 2.3 along c). The plasmon is given for light polarised across c, where the crystal conducts best. With the transitions between bands, the lowest plasmon lies at 9.36 eV, where that polarisation's ε₁ rises through zero and ε₂, with the free electrons' part, is 1.1.", "Up to 8 eV, the mean ε₂ of the transitions between bands has local peaks of 37 at 0.7 eV, 8.5 at 3.6 eV and 4.9 at 5.4 eV. For light polarised across c, the ε₂ of the transitions between bands is already over 1 at 0.3 eV, the lowest energy that is looked at, so no onset is given. A clear window, in which it stays under 1 just above the plasmon, is looked for only where the plasmon lies under 5 eV.", "At 633 nm, by axis, ε is −10 + 13i across c and −2.8 + 16i along c. Depending on the polarisation, it reflects 66% across c and 54% along c, a contrast of 13 points by the unrounded values.", "Between 0.5 and 5 eV, a small sphere of it in water absorbs with its most prominent peak at 4.52 eV, where its cross-section for each volume is 104 μm² per μm³ and ε is −2.1 + 3.6i for the polarisation that absorbs most. The sphere's plasmon needs ε₁ near −3.5 and a small ε₂.", "From 2.29 eV to 3.77 eV, ε₁ is negative for one polarisation and positive for another, and that is the widest of several such stretches. But to count as hyperbolic it has to be larger in size than ε₂ in both, and no such range is 0.05 eV wide. Within that stretch it comes nearest at 2.80 eV, where ε is −3.4 + 7.9i across c and 3.4 + 6.5i along c.", "The remaining notes are on the crystal's structure and ground state.", "Another structure of this formula, one from Alexandria in space group Pnma, lies 17 meV per atom below the crystal."]}, "run_times": {"this_property": ["r²SCAN single point with independent-particle optics (4 atoms, 675 k-points, 69 bands, k·p interpolation between the k-points): 54 s on 4 vCPUs (Intel Xeon)."]}}